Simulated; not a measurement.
{"formula": "C6H4CuN6O2", "space_group": "P2_1/m", "property": "orbital make-up of the electronic states", "method": {"name": "r²SCAN+rVV10, with Löwdin's projections of the states", "program": "our DFT code", "known_error": "In our tests on 61 crystals, our DFT code and VASP agreed within 0.05 eV on a centre and 1 point on a share nine times in ten, but another choice of orbitals often changes a share by 10 to 60% of itself, and typically moves a centre by 0.1 eV, or by 0.3 for an early metal's d and 0.7 for a metal's p."}, "notes": ["Our DFT code projects the states on free atoms' orbitals, made orthogonal by Löwdin's method, and our own script averages over energy, so counts and shares are approximate.", "A shell's centre is the mean energy of the middle 80% of its filled states, over all its element's atoms, and its marks are the means around their 10% and 90% points. Its count includes its share of the bonds, so a formally empty shell has one too.", "What a shell has below the lowest energy that is counted, as in the 2s bands of N, O and F, is left out, so its count can be short.", "Energies are from the valence-band top, and states are counted down to −12 eV. A shell may have gaps between its marks, so its centre is a mean and needn't be a level. Weight in a distant band can pull a mark far out, and the centre too.", "The shares of the highest filled and the lowest empty state are means over any states that are degenerate with them. Those within 0.3 eV can differ, since a flatter band nearby can outweigh that state.", "The rest of the states lies in shells that aren't named, such as most elements' outer s, or in no orbital, as between the atoms. Most metals' empty p shells aren't projected on, so their neighbours' counts and shares take in part of that weight.", "The remaining notes are on the crystal's structure and ground state.", "Without a U, the gap in r²SCAN+rVV10 of a compound with moments on an open d shell can be several times too narrow.", "r²SCAN+rVV10 can choose the wrong magnetic order, or give one to a crystal that really has none."], "values": {"filled_shells": {"Cu 3d": {"electrons_per_atom": 9.3, "centre_eV": -2.2, "lower_mark_eV": -4.6, "upper_mark_eV": -0.6}, "C 2p": {"electrons_per_atom": 2.3, "centre_eV": -5.89, "lower_mark_eV": -9.9, "upper_mark_eV": -2.0}, "O 2p": {"electrons_per_atom": 4.7, "centre_eV": -3.69, "lower_mark_eV": -7.6, "upper_mark_eV": -1.2}, "N 2p": {"electrons_per_atom": 3.3, "centre_eV": -4.75, "lower_mark_eV": -9.9, "upper_mark_eV": -1.6}, "H 1s": {"electrons_per_atom": 0.6, "centre_eV": -6.46, "lower_mark_eV": -9.0, "upper_mark_eV": -4.2}}, "shares_within_0.3_eV_of_the_valence_band_top_percent": {"Cu 3d": 45, "N 2p": 23, "O 2p": 20, "C 2p": 3, "H 1s": 1, "the rest": 9}, "shares_within_0.3_eV_of_the_conduction_band_bottom_percent": {"Cu 3d": 58, "N 2p": 19, "O 2p": 9, "C 2p": 2, "H 1s": 1, "the rest": 10}, "shares_of_the_highest_filled_state_percent": {"Cu 3d": 48, "O 2p": 21, "N 2p": 19, "C 2p": 3, "H 1s": 1, "the rest": 9}, "shares_of_the_lowest_empty_state_percent": {"Cu 3d": 59, "N 2p": 19, "O 2p": 9, "C 2p": 2, "H 1s": 2, "the rest": 10}}, "structure": {"cell": {"a": 5.594, "b": 6.753, "c": 11.638, "beta": 97.75}, "sites": [["Cu", "2e", 0.1129, 0.25, 0.2595], ["C", "2e", 0.5936, 0.25, 0.2067], ["C", "2e", 0.6599, 0.25, 0.3345], ["C", "4f", 0.0477, 0.6475, 0.166], ["C", "4f", 0.1791, 0.6474, 0.3618], ["O", "2e", 0.4934, 0.25, 0.3952], ["O", "2e", 0.8848, 0.25, 0.3736], ["N", "2e", 0.365, 0.25, 0.1567], ["N", "2e", 0.3704, 0.25, 0.0427], ["N", "2e", 0.5969, 0.25, 0.0244], ["N", "2e", 0.7415, 0.25, 0.1263], ["N", "4f", 0.1132, 0.547, 0.2635], ["H", "4f", -0.0079, 0.5647, 0.0876], ["H", "4f", 0.2329, 0.5641, 0.4403]], "relaxed_in": "r²SCAN+rVV10", "starting_structure": "a measured one from the Crystallography Open Database"}, "ground_state": {"method": "r²SCAN+rVV10", "program": "our DFT code", "energy_above_hull_meV_per_atom": 302, "magnetic_order": "antiferromagnetic"}, "run_times": {"this_property": ["Our DFT code, r²SCAN+rVV10 single point with density of states (76 atoms, 45 k-points, 200-point k-mesh for the density of states, spin-polarised): 6.1 min on 16 vCPUs (AMD EPYC)."]}}